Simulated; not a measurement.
{"formula": "Mg2InVN4", "space_group": "Pmn2_1", "property": "electric field gradients and quadrupole couplings", "method": {"name": "r²SCAN", "program": "dft", "known_error": "In our tests on 74 crystals, 83 quadrupole couplings of various elements lay typically 10% from the measured ones, and within 25% four times in five, though small ones can be far off."}, "notes": ["The gradients are for atoms at rest. Vzz is the tensor's principal value of largest size. A coupling is the size of eQVzz/h, for the isotope's tabulated quadrupole moment Q (Stone, IAEA, INDC(NDS)-0833, 2021). A site's number counts its element's sites in the structure's order.", "Spin–orbit coupling is left out, which can move the gradients at and beside In. In our tests it moved some heavy elements' by next to nothing, and Bi's in Bi₂Se₃ by over half.", "The remaining notes are on the crystal's structure and ground state.", "The gap in r²SCAN is typically 20 to 30% too narrow, by our tests."], "caution": "Some of these results are doubtful; see the notes after them.", "structure": {"cell": {"a": 6.659, "b": 5.797, "c": 5.313}, "sites": [["Mg", "4b", 0.2481, 0.1677, 0], ["In", "2a", 0, 0.3444, 0.4987], ["V", "2a", 0, 0.6735, 0.9933], ["N", "2a", 0, 0.3722, 0.0898], ["N", "2a", 0, 0.6846, 0.6562], ["N", "4b", 0.2236, 0.8234, 0.1064]], "relaxed_in": "r²SCAN", "starting_structure": "a calculated one from the Alexandria database"}, "values": {"sites": {"Mg": {"Vzz_1e21_V_per_m2": 0.5, "asymmetry": 0.98, "isotope": "25Mg", "quadrupole_coupling_size_MHz": 2.42, "highest_NQR_line_MHz": 0.642}, "In": {"Vzz_1e21_V_per_m2": -3.43, "asymmetry": 0.91, "Vzz_axis": "along a", "isotope": "115In", "quadrupole_coupling_size_MHz": 64.1, "highest_NQR_line_MHz": 9.92}, "V": {"Vzz_1e21_V_per_m2": 1.5, "asymmetry": 0.32, "isotope": "51V", "quadrupole_coupling_size_MHz": 1.89, "highest_NQR_line_MHz": 0.4}, "N1": {"Vzz_1e21_V_per_m2": 3.08, "asymmetry": 0.26, "isotope": "14N", "quadrupole_coupling_size_MHz": 1.52, "highest_NQR_line_MHz": 1.24}, "N2": {"Vzz_1e21_V_per_m2": 2.84, "asymmetry": 0.25, "isotope": "14N", "quadrupole_coupling_size_MHz": 1.41, "highest_NQR_line_MHz": 1.14}, "N3": {"Vzz_1e21_V_per_m2": 3.22, "asymmetry": 0.13, "isotope": "14N", "quadrupole_coupling_size_MHz": 1.59, "highest_NQR_line_MHz": 1.25}}}, "ground_state": {"method": "r²SCAN", "program": "dft", "energy_above_hull_meV_per_atom": 10, "magnetic_order": "none"}, "notes_on_the_results": {"notes": ["By Löwdin's projections, In's p orbital along the axis of Vzz holds 0.51 electrons, and the two across it 0.51 each on average. These counts move charge from anions to cations, so they compare only between sites with like neighbours, and to about 0.03 electron. In our tests an imbalance of under 0.2 electron followed the gradient poorly.", "Where the asymmetry is near 1, Vzz's sign and axis say little."]}, "run_times": {"this_property": ["r²SCAN single point with electric field gradients (16 atoms, 200 k-points): 25 s on 4 vCPUs (AMD EPYC).", "r²SCAN single point (16 atoms, 200 k-points): 35 s on 4 vCPUs (AMD EPYC).", "Together these used 4.0 vCPU-minutes."]}}